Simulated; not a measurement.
{"formula": "Tl4SnTe3", "space_group": "I4/mcm", "property": "spin–orbit splittings at the band edges", "method": {"name": "r²SCAN with spin–orbit coupling", "program": "dft", "known_error": "In our tests on 11 semiconductors with no atom heavier than tellurium, r²SCAN's split-off energies were typically 5% under the measured ones (in Carrier and Wei, arXiv:cond-mat/0403409), while its gaps are usually too narrow, and its spin splittings have had only one test against measurement (Sakano et al., arXiv:1205.3005)."}, "notes": ["The bands, and so the gap, were made self-consistent with spin–orbit coupling, with no atom moved.", "The crystal has an inversion, which with time reversal keeps every level twofold, so no band's spins are split.", "The remaining notes are on the crystal's structure and ground state.", "The ground state's two gaps alone don't show whether spin–orbit coupling has inverted the bands.", "With spin–orbit coupling a gap in r²SCAN+rVV10 is usually too narrow, unless the bands are inverted, so it needn't be nearer the real one than the gap without."], "caution": "Some of these results are doubtful; see the notes after them.", "structure": {"cell": {"a": 8.823, "c": 13.042}, "sites": [["Tl", "16l", 0.1456, 0.6456, 0.1608], ["Sn", "4c", 0, 0, 0], ["Te", "4a", 0, 0, 0.25], ["Te", "8h", 0.3341, 0.8341, 0]], "relaxed_in": "r²SCAN+rVV10", "starting_structure": "a calculated one from the Materials Project"}, "values": {"r²SCAN_gap_without_the_coupling_eV": 0.24, "r²SCAN_gap_with_the_coupling_eV": 0.08, "valence_top_at": "Γ", "conduction_bottom_at": "Γ", "valence_spin_splitting_meV": 0, "valence_spin_splitting_coefficient_α_eV_Å": 0, "conduction_spin_splitting_meV": 0, "conduction_spin_splitting_coefficient_α_eV_Å": 0}, "ground_state": {"method": "r²SCAN+rVV10", "program": "dft", "energy_above_hull_meV_per_atom": 5, "magnetic_order": "none"}, "notes_on_the_results": {"notes": ["In so narrow a gap the coupling may have inverted the bands, which this calculation doesn't check.", "Without the coupling, neither edge is a threefold level that lies clear of the other bands, so no split-off energy is given.", "The remaining notes are on the crystal's structure and ground state.", "The crystal lies 5 meV per atom above another structure of this formula, one from our own calculations in space group Cc.", "In r²SCAN+rVV10, a gap as narrow as this crystal's is often half the real one, or less."]}, "run_times": {"this_property": ["r²SCAN single point, 2 runs (16 atoms): 13 s (3×3×3 k-mesh) and 15 s (75 k-points) on 4 vCPUs (AMD EPYC).", "r²SCAN single point with band energies, 2 runs (16 atoms, 75 k-points): 8 s (bands at 17 k-points) and 13 s (bands at 34 k-points) on 16 vCPUs (AMD EPYC).", "r²SCAN single point with band energies (16 atoms, 75 k-points, bands at 10 k-points): 20 s on 4 vCPUs (AMD EPYC).", "r²SCAN+SOC single point with band energies (16 atoms, 3×3×3 k-mesh, with a search for the band edges over many further k-points): 25 s on 16 vCPUs (AMD EPYC).", "Together these used 15 vCPU-minutes."]}}